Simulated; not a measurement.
{"formula": "ZnMn2O6", "space_group": "P-31m", "property": "relaxed structure and formation energy", "method": {"name": "r²SCAN+U (U = 1.7 eV on Mn)", "program": "dft", "known_error": "On oxides and halides with a U in our tests, it missed measured formation enthalpies by 0.03 eV per atom and volumes by 1% on average. Its competing phases and elements may have used any of our builds. Put on one zero, their energies agreed within 0.13 meV per atom in nine of ten, but about one magnetic run in fifty ended in another state."}, "notes": ["A learned potential took the relaxation's first steps, and DFT finished it. No distortion of lower symmetry was looked for, except any that an order of spins or orbitals brings, so the crystal may be unstable against one.", "The hull is built from a list of measured and predicted phases of these elements, in the same method. Most of those were relaxed by a learned potential and then loosely by DFT, which in a few left the potential's cell as it was.", "The energies of the metals with a U, and of O₂, F₂ and Cl₂, each have a shift that is fitted to measured formation enthalpies.", "The states at the Fermi level are averaged over about 0.1 eV.", "The formation energy is relative to hcp Zn, Mn's fitted energy and O₂'s fitted energy.", "r²SCAN+U can choose the wrong magnetic order, or give one to a crystal that really has none."], "caution": "Some of these results are doubtful; see the notes after them.", "structure": {"cell": {"a": 4.905, "c": 4.216}, "sites": [["Zn", "1a", 0, 0, 0], ["Mn", "2d", "1/3", "2/3", 0.5], ["O", "6k", 0.3574, 0, 0.2599]], "relaxed_in": "r²SCAN+U (U = 1.7 eV on Mn)", "before_relaxation": {"source": "a calculated one from the Open Quantum Materials Database", "space_group": "P-31m", "cell": {"a": 4.918, "c": 4.222}, "sites": [["Zn", "1a", 0, 0, 0], ["Mn", "2d", "1/3", "2/3", 0.5], ["O", "6k", 0.3566, 0, 0.2563]]}}, "values": {"formation_energy_eV_per_atom": -1.453, "energy_above_hull_meV_per_atom": 182, "band_gap_eV": 0.0, "states_at_fermi_level_per_eV_per_atom": 0.26, "unenhanced_sommerfeld_coefficient_mJ_per_K2_per_mol_of_atoms": 0.62, "density_g_per_cm3": 5.13, "volume_Å3_per_atom": 9.76, "magnetic_order": "ferromagnetic", "kind_of_order_is_decided_in_this_method": true, "net_moment_μB_per_formula_unit": 4.0, "dimensions_of_bonding": 3, "is_polar": false, "nearest_neighbours_Å": {"Mn–O": 1.88, "Zn–O": 2.07}, "neighbours": {"Zn": "6 O at 2.07 Å [ZnO₆ octahedron, angles 85 to 95°]", "Mn": "6 O at 1.88 Å [MnO₆ octahedron, angles 82 to 94°]", "O": "2 Mn at 1.88 Å (98° apart) and 1 Zn at 2.07 Å"}, "shortest_distances_of_other_pairs_Å": {"Mn–Mn": 2.83, "Zn–Mn": 3.53}, "lowest_mixture_of_other_formulas": [{"formula": "Zn2Mn3O8", "space_group": "Pmn2_1", "share_of_atoms": 0.722, "formation_energy_eV_per_atom": -1.84, "structure_is_by_analogy": true}, {"formula": "MnO2", "space_group": "P4_2/mnm", "share_of_atoms": 0.167, "formation_energy_eV_per_atom": -1.836, "structure_is_from": "the Materials Project"}, {"formula": "O2", "share_of_atoms": 0.111}], "energy_above_that_mixture_meV_per_atom": 182}, "notes_on_the_results": {"notes": ["Through its 6 O, Zn shares corners with 12 Mn. Through its 6 O, Mn shares edges with 3 Mn, and corners with 6 Zn.", "No other structure of this formula was found to lie lower.", "Occupations of the d shells' natural orbitals, out of 1 for each spin, with U = 1.7 eV on Mn: Mn, majority 0.97 × 2, 0.95, 0.52 × 2 and minority 0.32 × 2, 0.13 × 2, 0.12.", "The electrons with a U may settle in several states, and this is the lowest that a search found in this cell.", "It has no gap, as the valence and conduction bands overlap, by at least 0.33 eV.", "The crystal comes out as a metal with its U, which suits insulators: a U favours moments, and an order of charges or orbitals that would open a gap can be missed."]}, "run_times": {"relaxation_and_ground_state": ["The learned potential PET-OMat, first guess at the structure, which DFT may not use (9 atoms): 13 s on 4 vCPUs (AMD EPYC).", "r²SCAN+U single point, 30 runs: from 6 s (9 atoms, 252 k-points, light settings) to 34 s (18 atoms, 60 k-points, spin-polarised) on 4 vCPUs (AMD EPYC), summing to 6.9 min.", "r²SCAN+U single point, 8 runs (spin-polarised): from 8 s (18 atoms, 144 k-points, light settings) to 21 s (18 atoms, 480 k-points) on 16 vCPUs (AMD EPYC), summing to 91 s.", "r²SCAN+U search for the lowest filling of the orbitals, 3 runs (spin-polarised, light settings): from 6 s (9 atoms, 36 k-points) to 18 s (18 atoms, 18 k-points) on 4 vCPUs (AMD EPYC), summing to 31 s.", "r²SCAN+U relaxation, 4 runs (spin-polarised): from 12 s (9 atoms, 576 k-points, 6 steps) to 1.7 min (36 atoms, 120 k-points, 8 steps) on 16 vCPUs (AMD EPYC), summing to 3.6 min.", "r²SCAN+U single point with band energies, 5 runs (9 atoms, 1,200 k-points, spin-polarised): from 10 s (bands at 6 k-points) to 22 s (bands at 936 k-points) on 16 vCPUs (AMD EPYC), summing to 71 s.", "Together these used 2.2 vCPU-hours."]}}